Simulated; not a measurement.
{"formula": "Au3Sn2Ge2", "space_group": "C2/m", "property": "Bader charges", "method": {"name": "r²SCAN, with Bader's analysis of the density", "program": "our DFT code", "known_error": "In our tests on over 100 crystals, our DFT code's and VASP's mean charges of an element differed by 0.01 e in the median, and by about 0.3 e at most, in perchlorates, where our DFT code's match a calculation with all the electrons."}, "notes": ["Sites are numbered by element in the order of the structure's list, and are given only where an element's atoms differ by 0.05 e or more.", "A Bader charge is not an oxidation state: in a salt it's usually smaller, and in an alloy it also counts how the atoms share the space.", "Our own script averages the atoms' charges, and gives any maximum of the density on a bond between two like atoms of a non-metal or metalloid to those atoms.", "Electrons between the atoms, as in an electride, count as an atom's unless the density has a maximum there.", "The values leave out spin–orbit coupling."], "structure": {"cell": {"a": 12.19, "b": 3.947, "c": 7.566, "beta": 122.82}, "sites": [["Au", "2a", 0, 0, 0], ["Au", "4i", 0.1455, 0, 0.625], ["Sn", "4i", 0.4014, 0, 0.6684], ["Ge", "4i", 0.2278, 0, 0.084]], "relaxed_in": "r²SCAN", "starting_structure": "a calculated one from the Alexandria database"}, "values": {"mean_charges_e": {"Au": -0.67, "Sn": 0.78, "Ge": 0.22}, "charges_of_unlike_sites_e": {"Au1": -0.72, "Au2": -0.64}, "mean_basin_volumes_Å3": {"Au": 24.4, "Sn": 21.7, "Ge": 18.1}}, "ground_state": {"method": "r²SCAN", "program": "our DFT code", "energy_above_hull_meV_per_atom": 111, "magnetic_order": "none"}, "run_times": {"this_property": ["Our DFT code, r²SCAN single point with Bader charges (7 atoms, 640 k-points): 11 s on 16 vCPUs (AMD EPYC)."]}}